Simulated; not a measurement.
{"material": "LuIr2", "space_group": "Fd-3m (227)", "method": "Plane-wave PAW DFT in our DFT code, on a perfect, fully ordered crystal, which may really be disordered, or stable only at another pressure or temperature. The main method, r²SCAN, relaxed it at 0 K within its space group, and searched its primitive cell for a lower electronic or magnetic state. Its Fermi surface is in r²SCAN, PBEsol, LAK (the meta-GGA of Lebeda, Aschebrock and Kümmel), HSE06 and r²SCAN with spin–orbit coupling, all from that structure and any moments, with no further search. Spin–orbit coupling is left out unless it's named. The interpolated bands were cut into sheets at a row of energies, for a thermal mean at 295 K, and Chambers's formula was summed over the electrons' semiclassical orbits on them, without magnetic breakdown. Except in any section on phonons, the scattering isn't calculated. Every state is assumed to have either the same mean free path λ or the same relaxation time, whose size then cancels from the weak-field Hall coefficient. In r²SCAN, PBEsol, LAK and HSE06 the sheets are the program's coarser ones, since the run with the usual ones failed. The Hall tensors for assumed scattering in r²SCAN, PBEsol, LAK and HSE06, at 295 K, and any bands' parts of them, come instead from further runs, in which our own code summed the weak-field limit of Chambers's formula over the sheets' triangles, with no orbits. Those sheets were cut at the usual accuracy.", "definitions": "The Hall tensor R is that of E = (R B) × J, and is negative for electrons. Its mean is a third of its trace. The Hall density is 1/|eR|, from that mean, and counts the carriers only for a single round pocket. ρλ is the resistivity times an equal path, and its mean is that of the mean conductivity. The Hall mobility is the size of the mean R over the mean resistivity, so in an anisotropic metal it mixes directions. It's left out where the anisotropy is extreme, or puts it above the mobility for every choice of axes. The ballistic conductance is per area of the named plane. x lies along a, y in the plane of a and b, and z at right angles to both.", "tests": "Our tests, as shares of a Hall tensor's largest component (or of 0.5e-10 m³/C, if that is more), for assumed scattering: in the main method, finer meshes and sheets moved about 4,000 metals' tensors at 0 K by a median 0.3%, about one in 100 by over 10%, and the worst by 56%. Our own sum over the triangles stands in for the orbits where the usual sheets failed, where ρλ differs over tenfold between directions, or where the tensors at 0 and 295 K lie very far apart. In PBEsol, VASP with BoltzTraP2 repeated 131 cells of up to 8 atoms within a median 2.5% for equal paths and 5% for equal times, though a tenth were over about 20% off, and the worst 73%. The finer settings moved the mean transverse magnetoresistance at 100 T nm by a median 0.3% of itself and up to 20%, where it's over 0.001%. HSE06's k-mesh is twice as coarse as the others', and neither it nor the phonons' meshes were tested.", "lab_check": "Our Hall coefficients missed their lab check, which was fixed beforehand for equal paths. In 15 nonmagnetic compounds at room temperature, two of them silicides and none an aluminide, the main method's differed from the measured ones by a median 59%, with one sign wrong, and 5 of 14 elements' signs were wrong too. For equal times the compounds' differed by 57%, with no sign wrong. With the phonons' own scattering they differed by 39%, with no sign wrong, in the 14 that gave a value. Most of the measurements are of films or were read off figures, and three doubtful ones were left out. Other studies of three of our worst misses, which we looked for only afterwards, differ from those used by up to tenfold and lie nearer to ours, so these figures may overstate our errors up to twofold.", "series": ["The Ir–Lu system: Hall coefficients", "Crystals in Fd-3m with 4 Ir and 2 X in the primitive cell: Hall coefficients", "Crystals in Fd-3m with 2 Lu and 4 X in the primitive cell: Hall coefficients"], "doubts": ["Some of these results are doubtful; see the notes after them."], "with_the_phonons'_scattering": "Its phonons weren't calculated, so its stability is unchecked too.", "Hall_coefficient_at_295_K_for_assumed_scattering_1e-10_m3_C": {"r²SCAN": {"equal_mean_free_paths": 4.18, "equal_relaxation_times": -2.17}, "PBEsol": {"equal_mean_free_paths": 3.48, "equal_relaxation_times": -3.64}, "LAK": {"equal_mean_free_paths": 3.69, "equal_relaxation_times": -3.19}, "HSE06": {"equal_mean_free_paths": 4.3, "equal_relaxation_times": -2.75}, "r²SCAN with spin–orbit coupling": {"equal_mean_free_paths": 0.292, "equal_relaxation_times": -10.6}}, "its_mean_for_equal_paths": {"sign": "All 5 methods with a value have it positive, though they share that assumption.", "range_across_methods_1e-10_m3_C": 4.01, "as_percent_of_their_mean_size": 130.0, "equal_times_give_the_opposite_sign_in": ["r²SCAN", "PBEsol", "LAK", "HSE06", "r²SCAN with spin–orbit coupling"]}, "by_band_in_r²SCAN_for_equal_paths": {"about": "The bands near the Fermi level, upwards in energy, but for those with next to no part. Two that a screw axis sticks together on a face of the zone count as one.", "bands": [{"percent_of_the_conductivity": 13.4, "part_of_the_mean_Hall_coefficient_1e-10_m3_C": 5.49}, {"percent_of_the_conductivity": 45.8, "part_of_the_mean_Hall_coefficient_1e-10_m3_C": 5.95}, {"percent_of_the_conductivity": 38.3, "part_of_the_mean_Hall_coefficient_1e-10_m3_C": -6.54}, {"percent_of_the_conductivity": 2.4, "part_of_the_mean_Hall_coefficient_1e-10_m3_C": -0.719}]}, "magnetoresistance": {"about": "The rise of the resistivity in a field, in % and to no finer than 0.001, for equal paths. It depends only on the field times the path. A mean is over fields and currents along x, y and z. These values have no lab check.", "transverse_mean": {"r²SCAN": {"100 T nm": 4.7, "1000 T nm": 87.0}, "PBEsol": {"100 T nm": 4.8, "1000 T nm": 90.0}, "LAK": {"100 T nm": 4.9, "1000 T nm": 89.0}, "HSE06": {"100 T nm": 4.8, "1000 T nm": 87.0}, "r²SCAN with spin–orbit coupling": {"100 T nm": 2.0, "1000 T nm": 62.0}}, "longitudinal_mean": {"r²SCAN": {"100 T nm": 1.3, "1000 T nm": 20.0}, "PBEsol": {"100 T nm": 1.4, "1000 T nm": 20.0}, "LAK": {"100 T nm": 1.4, "1000 T nm": 20.0}, "HSE06": {"100 T nm": 1.4, "1000 T nm": 21.0}, "r²SCAN with spin–orbit coupling": {"100 T nm": 0.48, "1000 T nm": 8.5}}}, "Fermi_surface": {"r²SCAN": {"rho_lambda_1e-16_ohm_m2": 21.7, "mean_speed_1e5_m_s": 3.38, "ballistic_conductance_1e15_S_m2": {"(001)": 0.354, "(110)": 0.339, "(111)": 0.34}}, "PBEsol": {"rho_lambda_1e-16_ohm_m2": 22.2, "mean_speed_1e5_m_s": 3.19, "ballistic_conductance_1e15_S_m2": {"(001)": 0.346, "(110)": 0.332, "(111)": 0.333}}, "LAK": {"rho_lambda_1e-16_ohm_m2": 21.5, "mean_speed_1e5_m_s": 3.27, "ballistic_conductance_1e15_S_m2": {"(001)": 0.358, "(110)": 0.341, "(111)": 0.343}}, "HSE06": {"rho_lambda_1e-16_ohm_m2": 21.7, "mean_speed_1e5_m_s": 4.07, "ballistic_conductance_1e15_S_m2": {"(001)": 0.353, "(110)": 0.339, "(111)": 0.34}}, "r²SCAN with spin–orbit coupling": {"rho_lambda_1e-16_ohm_m2": 25.0, "mean_speed_1e5_m_s": 2.68, "ballistic_conductance_1e15_S_m2": {"(001)": 0.304, "(110)": 0.296, "(111)": 0.297}}}, "at_0_K": {"Hall_coefficient_1e-10_m3_C": {"r²SCAN": {"equal_mean_free_paths": 7.25, "equal_relaxation_times": 1.26}}, "largest_change_of_a_component_with_finer_meshes_and_sheets_in_r²SCAN": {"equal_mean_free_paths": {"1e-10_m3_C": 0.018, "percent_of_the_largest_component": 0.2}, "equal_relaxation_times": {"1e-10_m3_C": 0.003, "percent_of_the_largest_component": 0.3}}}, "copper_calculated_likewise": {"Hall_coefficient_at_295_K_1e-10_m3_C": {"with_the_phonons'_scattering": {"r²SCAN": -0.399, "PBEsol": -0.389, "RPBE": -0.477}, "equal_mean_free_paths": {"r²SCAN": -0.357, "PBEsol": -0.358, "LAK": -0.35, "HSE06": -0.375}, "equal_relaxation_times": {"r²SCAN": -0.452, "PBEsol": -0.453, "LAK": -0.444, "HSE06": -0.472}}, "transverse_magnetoresistance_at_100_T_nm_percent": {"r²SCAN": 0.027, "PBEsol": 0.027, "LAK": 0.027, "HSE06": 0.028}}, "structure_in_r²SCAN": {"conventional_cell": {"lengths_A": [7.4638, 7.4638, 7.4638], "angles_deg": [90.0, 90.0, 90.0]}, "primitive_vectors_A": [[0.0, 3.7319, 3.7319], [3.7319, 0.0, 3.7319], [3.7319, 3.7319, 0.0]], "fractional_sites": [["Lu", 0.75, 0.75, 0.75], ["Lu", 0.5, 0.5, 0.5], ["Ir", 0.125, 0.125, 0.125], ["Ir", 0.125, 0.125, 0.625], ["Ir", 0.125, 0.625, 0.125], ["Ir", 0.625, 0.125, 0.125]]}, "notes_on_the_results": {"doubts": ["In HSE06 the program warned of a possible lower state, with a gap or unpaired spins, though true metals can get that warning too. None was searched for.", "The mean Hall coefficient's sign depends on the scattering: r²SCAN's for equal paths is the opposite of that for equal times, and so may be wrong.", "In r²SCAN its bands' parts of the mean Hall coefficient for equal paths nearly cancel, so unequal scattering could change even its sign."]}, "run_times": ["r²SCAN relaxation of the crystal, with a search for lower electronic states, in our DFT code (6 atoms): 66 s on 32 vCPUs (Intel Xeon).", "r²SCAN Fermi sheets at 295 K, with their orbits in a magnetic field, in our DFT code, in which at least one calculation stopped for want of memory: 65 s on 16 vCPUs (Intel Xeon).", "r²SCAN Fermi sheets at 295 K, with their orbits in a magnetic field, in our DFT code (6 atoms): 90 s on 16 vCPUs (AMD EPYC).", "r²SCAN Fermi sheets at 0 K, with their orbits in a magnetic field, in our DFT code, 2 runs (6 atoms): 20 to 67 s each on 16 vCPUs (AMD EPYC, Intel Xeon).", "PBEsol Fermi sheets at 295 K, with their orbits in a magnetic field, in our DFT code, in which at least one calculation stopped for want of memory: 89 s on 16 vCPUs (Intel Xeon).", "PBEsol Fermi sheets at 295 K, with their orbits in a magnetic field, in our DFT code (6 atoms): 37 s on 16 vCPUs (Intel Xeon).", "LAK Fermi sheets at 295 K, with their orbits in a magnetic field, in our DFT code, in which at least one calculation stopped for want of memory: 25 s on 16 vCPUs (Intel Xeon).", "LAK Fermi sheets at 295 K, with their orbits in a magnetic field, in our DFT code (6 atoms): 54 s on 16 vCPUs (AMD EPYC).", "HSE06 Fermi sheets at 295 K, with their orbits in a magnetic field, in our DFT code, in which at least one calculation stopped for want of memory: 53 s on 16 vCPUs (AMD EPYC).", "HSE06 Fermi sheets at 295 K, with their orbits in a magnetic field, in our DFT code (6 atoms): 63 s on 16 vCPUs (AMD EPYC).", "r²SCAN with spin–orbit coupling Fermi sheets at 295 K, with their orbits in a magnetic field, in our DFT code (6 atoms): 134 s on 16 vCPUs (AMD EPYC).", "r²SCAN Fermi sheets at 295 K, for the sum over their triangles, in our DFT code, in which at least one calculation stopped for want of memory: 91 s on 16 vCPUs (Intel Xeon).", "r²SCAN Fermi sheets at 295 K, for the sum over their triangles, in our DFT code (6 atoms): 137 s on 32 vCPUs (AMD EPYC).", "PBEsol Fermi sheets at 295 K, for the sum over their triangles, in our DFT code, in which at least one calculation stopped for want of memory: 56 s on 16 vCPUs (Intel Xeon).", "PBEsol Fermi sheets at 295 K, for the sum over their triangles, in our DFT code (6 atoms): 146 s on 32 vCPUs (AMD EPYC).", "LAK Fermi sheets at 295 K, for the sum over their triangles, in our DFT code, in which at least one calculation stopped for want of memory: 63 s on 16 vCPUs (AMD EPYC).", "LAK Fermi sheets at 295 K, for the sum over their triangles, in our DFT code (6 atoms): 147 s on 32 vCPUs (AMD EPYC).", "HSE06 Fermi sheets at 295 K, for the sum over their triangles, in our DFT code, in which at least one calculation stopped for want of memory: 120 s on 16 vCPUs (Intel Xeon).", "HSE06 Fermi sheets at 295 K, for the sum over their triangles, in our DFT code (6 atoms): 244 s on 32 vCPUs (AMD EPYC)."]}